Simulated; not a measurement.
{"formula": "CsAuThSe3", "space_group": "Cmcm", "property": "band gap", "method": {"name": "HSE06, without phonons or spin–orbit coupling, but for the values that name the coupling", "program": "dft", "known_error": "In our tests on 150 semiconductors to which it gave 1 to 4 eV, HSE06 missed the measured gap by 0.3 eV on average, and was up to about 1 eV too narrow in ionic ones."}, "notes": ["The change that spin–orbit coupling makes to the gap is from HSE06 made self-consistent with it.", "Coordinates of k are in the reciprocal axes of the conventional cell."], "structure": {"cell": {"a": 4.277, "b": 15.745, "c": 10.93}, "sites": [["Cs", "4c", 0, 0.2533, 0.25], ["Au", "4c", 0, 0.5403, 0.25], ["Th", "4a", 0, 0, 0], ["Se", "4c", 0, 0.9356, 0.25], ["Se", "8f", 0, 0.3759, 0.546]], "relaxed_in": "r²SCAN+rVV10", "starting_structure": "a calculated one from the Open Quantum Materials Database"}, "values": {"band_gap_eV": 2.46, "gap_type": "indirect", "valence_top_at": "Γ", "conduction_bottom_at": "zone-boundary point k = (0, 1, 0)", "least_direct_gap_eV": 2.5, "least_direct_gap_at": "zone-boundary point k = (0, 1, 0)", "band_gap_with_spin_orbit_eV": 2.42, "least_direct_gap_with_spin_orbit_eV": 2.47}, "ground_state": {"method": "r²SCAN+rVV10", "program": "dft", "energy_above_hull_meV_per_atom": 0, "band_gap_eV": 2.07, "band_gap_with_spin_orbit_eV": 2.01, "magnetic_order": "none"}, "run_times": {"this_property": ["HSE06 single point with band energies (12 atoms, 48 k-points, bands at 2 k-points): 55 s on 16 vCPUs (Intel Xeon).", "HSE06 single point (12 atoms, 12 k-points): 8 s on 16 vCPUs (Intel Xeon).", "HSE06+SOC single point (12 atoms, 12 k-points): 78 s on 16 vCPUs (AMD EPYC).", "Together these used 38 vCPU-minutes."]}}